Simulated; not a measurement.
{"formula": "Ba3Zn2Sn3", "space_group": "Cmcm", "property": "optical response and colour of a metal", "method": {"name": "r²SCAN", "program": "dft", "known_error": "In our tests on 21 metals, its reflectance near 633 nm missed the measured one by 4 percentage points in the median, but by 19 to 28 in copper, TiN and AuAl₂, and in an earlier test by 38 in VN."}, "notes": ["The spectrum is that of independent particles, without local fields or spin–orbit coupling. The free electrons' damping isn't calculated, but taken as 0.1 eV. The transitions between bands are smeared by 0.1 eV, and their lifetimes, which would smooth peaks and dips, are left out.", "A reflectance is a flat surface's at normal incidence, and the colour is that of its mirror reflection in daylight. They and ε are means over polarisations. The film is free-standing and has that mean ε, and the sunlight is AM1.5G. The sphere is far smaller than the wavelength, and a value for a range is a mean over photon energy.", "The lowest plasmon is taken as the first energy at which ε₁ rises through zero with an ε₂ under 2, or under 5 if that zero is sharp. The strongest peak of energy loss can lie far higher. Over 8 eV ε₁ often grazes zero, so the plasmon can be many eV wide, and another zero could have counted. Its energy hasn't been tested against measurement."], "structure": {"cell": {"a": 4.737, "b": 12.815, "c": 17.752}, "sites": [["Ba", "4c", 0, 0.0481, 0.25], ["Ba", "8f", 0, 0.3512, 0.0958], ["Zn", "8f", 0, 0.3648, 0.6214], ["Sn", "4c", 0, 0.7608, 0.25], ["Sn", "8f", 0, 0.0811, 0.0558]], "relaxed_in": "r²SCAN", "starting_structure": "a calculated one from the Alexandria database"}, "values": {"unscreened_plasma_energy_of_free_electrons_eV": 1.84, "least_unscreened_plasma_energy_over_polarisations_eV": 1.09, "polarisation_of_plasmon_and_onset": "along a", "lowest_plasmon_eV": 10.05, "interband_onset_eV": null, "reflectance_percent": {"450 nm": 40, "550 nm": 46, "633 nm": 48, "650 nm": 49}, "permittivity_at_633_nm": {"ε1": 3.4, "ε2": 17}, "interband_ε2": {"0.5 eV": 11, "0.75 eV": 13, "1 eV": 19, "1.25 eV": 18, "1.5 eV": 16, "2 eV": 17, "3 eV": 11, "5 eV": 6.5}, "colour_CIELAB": {"L*": 74, "a*": -1, "b*": 5, "C*": 6}, "sunlight_absorbed_by_an_opaque_piece_percent": 54, "daylight_through_a_10_nm_film_percent": 30, "width_of_hyperbolic_range_eV": 0.14, "absorption_of_a_small_sphere_in_water_um2_per_um3": {"400 to 700 nm": 17, "700 to 1350 nm": 5.5}, "mean_interband_ε2_from_800_to_2500_nm": 16}, "ground_state": {"method": "r²SCAN", "program": "dft", "energy_above_hull_meV_per_atom": 78, "magnetic_order": "none"}, "notes_on_the_results": {"notes": ["The free electrons' plasma energy is 1.84 eV (2.6 along a, 1.1 along b and 1.4 along c). The plasmon is given for light polarised along a, where the crystal conducts best. That polarisation's ε₁ first rises through zero at 0.62 eV, but with an ε₂ of 15 that is too damped to count as a plasmon. The lowest zero that is sharp, or has little loss, is the plasmon at 10.05 eV.", "Up to 8 eV, the mean ε₂ of the transitions between bands has local peaks of 19 at 1.0 eV and 19 at 1.8 eV. For light polarised along a, the ε₂ of the transitions between bands is already over 1 at 0.3 eV, the lowest energy that is looked at, so no onset is given. A clear window, in which it stays under 1 just above the plasmon, is looked for only where the plasmon lies under 5 eV.", "At 633 nm, depending on the polarisation, it reflects 47% along a, 46% along b and 52% along c, a contrast of 5 points by the unrounded values.", "The absorption of a small sphere of it in water has no strong, clear peak between 0.5 and 5 eV, but rises to 82 μm² per μm³ by 5 eV. The sphere's plasmon needs ε₁ near −3.5 and a small ε₂.", "From 0.33 eV to 0.47 eV the crystal is hyperbolic: ε₁ is negative for one polarisation and positive for another, and in both larger in size than ε₂. The loss matters least at 0.42 eV, where ε is −31 + 24i along a, 18 + 14i along b and 11 + 11i along c. Its lower end is set by the positive ε₁, and just beyond it ε is 15 + 16i along b. Its upper end is set by the negative ε₁, and just beyond it ε is −17 + 18i along a."]}, "run_times": {"this_property": ["r²SCAN single point with independent-particle optics (16 atoms, 120 k-points, 60-point k-mesh for the optics, 270 bands, k·p interpolation between the k-points): 2.6 min on 16 vCPUs (Intel Xeon)."]}}